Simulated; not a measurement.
{"formula": "YInI6", "space_group": "C2", "property": "electric field gradients and quadrupole couplings", "method": {"name": "r²SCAN+rVV10", "program": "dft", "known_error": "In our tests on 74 crystals, 83 quadrupole couplings of various elements lay typically 10% from the measured ones, and within 25% four times in five, though small ones can be far off."}, "notes": ["The gradients are for atoms at rest. Vzz is the tensor's principal value of largest size. A coupling is the size of eQVzz/h, for the isotope's tabulated quadrupole moment Q (Stone, IAEA, INDC(NDS)-0833, 2021). A site's number counts its element's sites in the structure's order.", "Spin–orbit coupling is left out, which can move the gradients at and beside In and I. In our tests it moved some heavy elements' by next to nothing, and Bi's in Bi₂Se₃ by over half.", "The remaining notes are on the crystal's structure and ground state.", "The gap of a halide in r²SCAN+rVV10 is typically 25 to 35% too narrow, by our tests.", "With spin–orbit coupling a gap in r²SCAN+rVV10 is usually too narrow, so it needn't be nearer the real one than the gap without."], "caution": "Some of these results are doubtful; see the notes after them.", "structure": {"cell": {"a": 7.382, "b": 12.791, "c": 7.348, "beta": 109.2}, "sites": [["Y", "2a", 0, 0, 0], ["In", "2a", 0, 0.3328, 0], ["I", "4c", 0.2382, 0.1707, 0.2518], ["I", "4c", 0.2412, 0.3344, 0.7539], ["I", "4c", 0.2454, 0.4927, 0.2491]], "relaxed_in": "r²SCAN+rVV10", "starting_structure": "a calculated one from the Open Quantum Materials Database"}, "values": {"sites": {"Y": {"Vzz_1e21_V_per_m2": 0.28, "asymmetry": 0.55}, "In": {"Vzz_1e21_V_per_m2": -1.08, "asymmetry": 0.47, "isotope": "115In", "quadrupole_coupling_size_MHz": 20.2, "highest_NQR_line_MHz": 3.31}, "I1": {"Vzz_1e21_V_per_m2": 30.9, "asymmetry": 0.86, "Vzz_axis": "towards a neighbouring In", "isotope": "127I", "quadrupole_coupling_size_MHz": 514, "highest_NQR_line_MHz": 139}, "I2": {"Vzz_1e21_V_per_m2": 32.7, "asymmetry": 0.81, "Vzz_axis": "towards a neighbouring In", "isotope": "127I", "quadrupole_coupling_size_MHz": 543, "highest_NQR_line_MHz": 148}, "I3": {"Vzz_1e21_V_per_m2": 31.0, "asymmetry": 0.84, "Vzz_axis": "towards a neighbouring In", "isotope": "127I", "quadrupole_coupling_size_MHz": 515, "highest_NQR_line_MHz": 140}}}, "ground_state": {"method": "r²SCAN+rVV10", "program": "dft", "energy_above_hull_meV_per_atom": 14, "magnetic_order": "none"}, "notes_on_the_results": {"notes": ["By Löwdin's projections, I1's p orbital along the axis of Vzz holds 1.61 electrons, and the two across it 1.83 each on average; I2's p orbital along the axis of Vzz holds 1.60 electrons, and the two across it 1.83 each on average; I3's p orbital along the axis of Vzz holds 1.60 electrons, and the two across it 1.83 each on average. These counts move charge from anions to cations, so they compare only between sites with like neighbours, and to about 0.03 electron. In our tests such counts followed large changes of a gradient, but not always those of about 10%.", "Where the asymmetry is near 1, Vzz's sign and axis say little."]}, "run_times": {"this_property": ["r²SCAN+rVV10 single point with electric field gradients (8 atoms, 5×5×5 k-mesh): 52 s on 4 vCPUs (Intel Xeon).", "r²SCAN+rVV10 single point (8 atoms, 5×5×5 k-mesh): 63 s on 4 vCPUs (Intel Xeon).", "Together these used 7.7 vCPU-minutes."]}}